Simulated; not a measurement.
{"formula": "SmMoO4Cl", "space_group": "C2/m", "property": "large polarons", "method": {"name": "r²SCAN, by Fröhlich's model and Feynman's solution of it, from the band masses, the Born charges and the vibrations at Γ", "program": "our DFT code", "known_error": "In our tests on six simple semiconductors and halides, the electrons' coupling lay within 20% of the value that follows from measurements in five (listed by Devreese, arXiv:cond-mat/0004497) and was half of it in CuCl (whose measured phonon we took from memory), and holes, edges of d or f bands and compounds of Pb, Bi or Po weren't tested; none of those tests used our PAW files with 4f in the core."}, "notes": ["With 4f held in the core, the band edges are those of the other electrons, and the real crystal may have a 4f level between them.", "Masses are in electron masses, at the polar phonons' energy from each band edge, and α is the Fröhlich coupling. The model leaves out short-range forces, which can trap a carrier whatever its α.", "Here k is in the reciprocal vectors of the cell that is given.", "The remaining notes are on the crystal's structure and ground state.", "Sm is calculated as trivalent, with its 4f electrons held in the core, so their moment and levels are left out. Its PAW file is pslibrary's, regenerated with an added f projector that was set by agreement with VASP.", "Sm's empty 4f level may really lie below the conduction band, and narrow the gap.", "The gap in r²SCAN is usually too narrow, unless a real 4f level lies inside it."], "caution": "Some of these results are doubtful; see the notes after them.", "structure": {"cell": {"a": 10.383, "b": 7.38, "c": 6.918, "beta": 106.84}, "sites": [["Sm", "4i", 0.2229, 0, 0.1125], ["Mo", "4i", 0.3626, 0, 0.7324], ["O", "4i", 0.2947, 0, 0.4709], ["O", "4i", 0.4617, 0, 0.2053], ["O", "8j", 0.1969, 0.3142, 0.1513], ["Cl", "4i", 0.0104, 0, 0.7621]], "relaxed_in": "r²SCAN", "starting_structure": "a calculated one from the Materials Project"}, "values": {"electron_frohlich_coupling": 3.76, "electron_polaron_binding_meV": 187, "electron_polaron_mass_m_e": 3.4, "hole_frohlich_coupling": null, "hole_polaron_binding_meV": null, "hole_polaron_mass_m_e": null, "mean_longitudinal_polar_phonon_meV": 47}, "ground_state": {"method": "r²SCAN", "program": "our DFT code", "energy_above_hull_meV_per_atom": 0, "magnetic_order_without_4f_moments": "none"}, "notes_on_the_results": {"notes": ["ε∞ is 3.46 and ε₀ is 8.69, and 1/ε∞ − 1/ε₀, as a mean over directions, is 0.174. The longitudinal polar modes that screen most lie between 22 and 121 meV. One mean stands for them only roughly.", "Electrons, at the zone-boundary point k = (0, 0, 0.5): the conductivity mass is 1.4, and α uses ⟨√m⟩² = 1.4. Summed over the polar modes, α is 3.76, and with a mean phonon of 47 meV the length √(ħ/2mω) is 7.5 Å. The polaron is bound by 187 meV, and its mass is 3.4.", "Holes, at Γ: the conductivity mass is 1.8, and α uses ⟨√m⟩² = 4.3. Summed over the polar modes, α is 6.75, and with a mean phonon of 46 meV the length √(ħ/2mω) is 4.4 Å. The polaron is bound by 357 meV, and its mass is 670. With the band's anisotropy, the coupling is taken to add to the polaron's mass as α = 12.78 would in a round band. By direction and band, the masses run from about 0.58 to 78 or more, so one mass stands for them only roughly. The polaron's binding and mass are unsure, since so strongly coupled a carrier may well trap itself and hop, which a large polaron's model doesn't describe. None of these numbers for the holes counts as a value, since in r²SCAN another valley at a point near k = (0.47, 0.49, 0), or a flat stretch of the band, lies within 0.05 eV of their edge, and the model leaves that out."]}, "run_times": {"this_property": ["Our DFT code, r²SCAN DFPT Γ-point phonons, permittivity and Born charges with their ground state (14 atoms, 45 k-points, 96-point k-mesh for the field's response in a reduced basis, 256-point k-mesh for the sum of the electric susceptibility): 7.7 min on 16 vCPUs (Intel Xeon).", "Our DFT code, r²SCAN single point with band energies, 4 runs (14 atoms, 45 k-points): from 6 s (bands at 61 k-points) to 10 s (bands at 105 k-points) on 16 vCPUs (AMD EPYC), summing to 31 s.", "Our DFT code, r²SCAN single point with band energies (14 atoms, 45 k-points, bands at 22 k-points): 23 s on 4 vCPUs (Intel Xeon).", "Together these used 2.2 vCPU-hours."]}}